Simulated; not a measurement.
{"formula": "Ba4AsS2Br", "space_group": "P2/m", "property": "band gap", "method": {"name": "HSE06, without phonons or spin–orbit coupling, but for the values that name the coupling", "program": "dft", "known_error": "In our tests on 27 semiconductors to which it gave under 1 eV, HSE06 missed the measured gap by 0.2 eV on average."}, "values": {"band_gap_eV": 0.97, "gap_type": "direct", "valence_top_at": "Γ", "conduction_bottom_at": "Γ", "least_direct_gap_eV": 0.97, "band_gap_with_spin_orbit_eV": 0.94}, "structure": {"cell": {"a": 7.989, "b": 4.633, "c": 7.975, "beta": 108.92}, "sites": [["Ba", "2m", 0.2676, 0, 0.7694], ["Ba", "2n", 0.2561, 0.5, 0.2425], ["As", "1a", 0, 0, 0], ["S", "1e", 0.5, 0.5, 0], ["S", "1g", 0.5, 0, 0.5], ["Br", "1f", 0, 0.5, 0.5]], "relaxed_in": "r²SCAN+rVV10", "starting_structure": "a calculated one from the Alexandria database"}, "ground_state": {"method": "r²SCAN+rVV10", "program": "dft", "energy_above_hull_meV_per_atom": 34, "band_gap_eV": 0.54, "magnetic_order": "none"}, "notes_on_the_results": {"notes": ["The gap with spin–orbit coupling is HSE06's, less the 0.03 eV that the coupling takes from the gap in r²SCAN on this structure."]}, "run_times": {"this_property": ["HSE06 single point with band energies (8 atoms, 54 k-points, bands at 3 k-points): 23 s on 16 vCPUs (Intel Xeon).", "r²SCAN single point, 2 runs (8 atoms): 12 s (32 k-points) and 21 s (128 k-points) on 4 vCPUs (Intel Xeon).", "r²SCAN single point with band energies (8 atoms, 80 k-points, bands at 137 k-points): 22 s on 16 vCPUs (Intel Xeon).", "r²SCAN single point with band energies (8 atoms, 80 k-points, bands at 5 k-points): 9 s on 4 vCPUs (Intel Xeon).", "r²SCAN+SOC single point with band energies (8 atoms, 54 k-points, with a search for the band edges over many further k-points): 11 s on 16 vCPUs (Intel Xeon).", "Together these used 18 vCPU-minutes.", "Of these, the runs added for a study of the band edges with spin–orbit coupling (methods run: r²SCAN, r²SCAN+SOC) used 12 vCPU-minutes.", "A calculation may also rest on runs that weren't added for it."]}}